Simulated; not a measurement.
{"formula": "IrAl", "space_group": "Pm-3m", "property": "surface energy and work function", "of": {"face": "(1 0 0)", "termination": "half a plane of Al, with Ir at 1.50 Å beneath it as cut"}, "method": {"name": "r²SCAN on a slab", "program": "dft", "known_error": "In our r²SCAN tests, work functions were 0.2 eV too low on average and up to 0.7 (37 faces of 16 crystals), and five elements' mean surface energies within 21% of measurement; compounds' are untested."}, "notes": ["The surface stress is rough: in our test on one face of a metal, it went from 0.8 to 1.9 N/m with the mesh and the thickness.", "The cut leaves half of one plane on each side, and a face that ends in a whole plane can have very different values.", "The cut breaks 44.7 Ir–Al (2.59 Å), 33.5 Al–Al (2.99 Å) and 11.2 Ir–Ir (2.99 Å) bonds per nm², for the two new faces together.", "The slab is bare and stoichiometric. A learned potential (PET-OMat) chose its cut and starting positions, from which r²SCAN relaxed it. A reconstruction may have been missed, and no other thickness was tried.", "The values leave out spin–orbit coupling."], "structure": {"cell": {"a": 2.993}, "sites": [["Ir", "1a", 0, 0, 0], ["Al", "1b", 0.5, 0.5, 0.5]], "relaxed_in": "r²SCAN", "starting_structure": "a calculated one from the Materials Project", "slab": {"atoms": 20, "thickness_A": 15.0, "surface_cell": {"a": 4.23, "b": 4.23, "gamma": 90.0}}}, "values": {"surface_energy_J_per_m2": 2.46, "work_function_eV": 4.16, "tensile_surface_stress_averaged_over_directions_N_per_m": 3.2, "outer_atoms_move_out_from_slab_middle_A": {"Al": -0.22}}, "ground_state": {"method": "r²SCAN", "program": "dft", "energy_above_hull_meV_per_atom": 0, "magnetic_order": "none"}, "run_times": {"this_property": ["The learned potential PET-OMat, first guess at the structure, which DFT may not use (2 atoms): 9 s on 4 vCPUs (AMD EPYC).", "The learned potential PET-OMat, screening and relaxations of candidate slabs, 3 runs (at most 112 atoms): from 14 s (1 face) to 53 s (7 faces) on 16 vCPUs (AMD EPYC), summing to 88 s.", "r²SCAN relaxation in a fixed cell, 4 runs (cell with vacuum): from 18 s (18 atoms, 81 k-points, 4 steps) to 80 s (36 atoms, 45 k-points, 4 steps) on 16 vCPUs, summing to 2.5 min.", "r²SCAN single point, 4 runs (cell with vacuum): from 10 s (18 atoms, 169 k-points) to 69 s (36 atoms, 104 k-points) on 16 vCPUs, summing to 1.9 min.", "r²SCAN single point, 4 runs: from 6 s (4 atoms, 3,718 k-points) to 27 s (4 atoms, 3,952 k-points) on 4 vCPUs (AMD EPYC), summing to 48 s.", "Together these used 98 vCPU-minutes.", "These runs were for 4 cuts of its faces together."]}}